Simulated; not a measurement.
{"formula": "Ac3BiSn4O14", "space_group": "R-3m", "property": "refractive index and optical absorption", "method": {"name": "r²SCAN by independent particles, moved to HSE06's gap, without excitons, local fields, phonons or spin–orbit coupling", "program": "dft", "known_error": "In our tests on 54 crystals with direct gaps over 1.2 eV, it missed the refractive index measured below the gap by 3% on average, while Abbe numbers were about a quarter too high, and absorption near the edge was often only half the measured."}, "notes": ["If p, d or f levels of Bi form a band edge, spin–orbit coupling mixes them, which can brighten a weak or forbidden transition, though not one that parity forbids."], "values": {"refractive_index_at_long_wavelengths": 2.04, "electronic_permittivity": 4.18, "refractive_index_at_589_nm": 2.09, "refractive_index_at_589_nm_by_polarisation": {"across c": 2.1, "along c": 2.07}, "birefringence_at_long_wavelengths": 0.024, "birefringence_at_589_nm": 0.031, "abbe_number": 31, "onset_of_direct_absorption_at_1_per_μm_eV": 4.7, "onset_above_band_gap_eV": 0.59, "onset_of_direct_absorption_at_10_per_μm_eV": 5.02, "direct_absorption_at_589_nm_per_μm": 0, "efficiency_of_an_ideal_solar_cell_0.5_μm_thick_by_direct_absorption_percent": 0.0}, "structure": {"cell": {"a": 7.692, "c": 18.709}, "sites": [["Bi", "3a", 0, 0, 0], ["Ac", "9d", 0.5, 0, 0.5], ["Sn", "3b", 0, 0, 0.5], ["Sn", "9e", 0.5, 0, 0], ["O", "6c", 0, 0, 0.1201], ["O", "18h", 0.1347, 0.8653, 0.4425], ["O", "18h", 0.1352, 0.8648, 0.6915]], "relaxed_in": "r²SCAN", "starting_structure": "a guess, made by putting other elements into another crystal's structure, and relaxing or resizing it with learned potentials"}, "ground_state": {"method": "r²SCAN", "program": "dft", "energy_above_hull_meV_per_atom": 0, "magnetic_order": "none"}, "notes_on_the_results": {"notes": ["Every transition is moved up by 0.87 eV, which makes the least direct gap 4.35 eV, as in HSE06. The band gap in HSE06 is 4.10 eV, and without phonons nothing is absorbed between the two.", "The transition across r²SCAN's least direct gap, at Γ, is forbidden or nearly so: its Kane energy 2|p|²/m is under 0.01 eV. The first transition at that point whose mean Kane energy is 1 eV or more lies 0.28 eV higher.", "Direct absorption that is under 1 per μm, but can still matter in a thick piece, begins at the least direct gap of 4.35 eV.", "The polarisations' onsets lie close together: their spread, from where one reaches 1 per μm to where all do, is 0.05 eV.", "Up to 11 eV, the mean ε₂, smoothed by 0.1 eV, has peaks of 3.7 at 5.2 eV, 3.8 at 6.8 eV, 3.9 at 7.9 eV and 4.9 at 9.0 eV.", "The onsets share the error of HSE06's gap. In our tests on crystals other than halides to which it gave 4 to 6 eV, HSE06 missed 14 measured band gaps by 0.4 eV on average, nearly always too narrow, and 28 edges of absorption by as much, either way.", "The remaining notes are on the crystal's structure and ground state.", "Without spin–orbit coupling, a wide gap in r²SCAN of an oxide of Bi is typically within about 10% of the measured edge of absorption."]}, "run_times": {"this_property": ["HSE06 single point with band energies (22 atoms, 16 k-points, bands at 3 k-points): 51 s on 32 vCPUs (Intel Xeon).", "r²SCAN single point with independent-particle optics, 2 runs (22 atoms, 4×4×4 k-mesh): 55 s (1 k-point for the optics, 72 empty bands) and 23 min (104 empty bands, k·p interpolation between the k-points) on 4 vCPUs (Intel Xeon).", "Together these used 2.1 vCPU-hours."]}}